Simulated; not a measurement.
{"formula": "BaGeF6", "space_group": "R-3m", "property": "phonon spectrum", "method": {"name": "harmonic phonons by finite displacements in r²SCAN", "program": "Our DFT code for the forces and phonopy 4.13 for the interpolation, with our own scripts for the force constants and sums", "known_error": "In our tests of r²SCAN, 11 of 136 crystals with a measured structure had an imaginary mode, and in 7 crystals whose lowest mode was at 20i to 73i cm⁻¹, VASP's lay within 9 cm⁻¹ of it."}, "notes": ["The force constants are from frozen waves at 8 distinct wavevectors, on a superlattice that is at least 14 Å across.", "The LO–TO splitting is from Born charges and ε∞ found by perturbation theory in our DFT code with r²SCAN.", "The optical frequencies at Γ are without the shift of the longitudinal modes.", "The zone's boundary is listed only where a wave doubles the cell.", "The dispersion's lines are in the reciprocal axes of the conventional cell, and run from Γ up to the wave that doubles the primitive cell. A point with * is interpolated, which is least sure for the lowest branches, and can make a real mode imaginary. At ζ = 0 the longitudinal modes have their shift for that direction.", "A negative frequency is an imaginary one.", "Wavevectors q are in the reciprocal axes of the conventional cell. After ≡ comes the shortest equivalent one.", "The remaining notes are on the crystal's structure and ground state.", "The gap of a halide in r²SCAN is typically 25 to 35% too narrow, by our tests."], "caution": "Some of these results are doubtful; see the notes after them.", "values": {"has_imaginary_modes": true, "most_imaginary_frequency_cm-1": -35, "most_imaginary_at": "Γ", "highest_frequency_cm-1": 657, "optical_frequencies_at_gamma_cm-1": [-35, 102, 102, 128, 133, 133, 238, 238, 238, 312, 312, 328, 330, 330, 353, 485, 485, 580, 580, 593, 627], "highest_longitudinal_frequency_at_gamma_cm-1": 654, "frequencies_at_zone_boundary_cm-1": {"q = (0, 1/2, 1)": [56, 73, 82, 92, 96, 127, 129, 130, 130, 189, 230, 234, 302, 319, 328, 343, 359, 368, 466, 515, 572, 610, 614, 621], "q = (1/2, 0, 1/2)": [63, 71, 83, 86, 100, 108, 127, 130, 134, 211, 240, 243, 310, 312, 329, 334, 336, 384, 473, 475, 587, 589, 622, 657], "q = (0, 0, 3/2) ≡ (0, 1, 1/2)": [92, 92, 97, 103, 103, 108, 121, 121, 160, 164, 229, 229, 306, 306, 333, 349, 349, 380, 503, 503, 577, 577, 612, 621]}, "dispersion_cm-1": {"(ζ, 0, 0)": {"ζ = 0": [-35, 0, 0, 0, 102, 127, 133, 133, 151, 238, 239, 240, 312, 328, 330, 330, 348, 353, 485, 485, 580, 593, 627, 650], "ζ = 3/8*": [36, 48, 72, 80, 93, 114, 128, 133, 136, 219, 238, 238, 308, 320, 333, 338, 351, 359, 477, 488, 578, 603, 624, 639], "ζ = 3/4": [58, 75, 87, 89, 108, 114, 122, 129, 131, 199, 232, 233, 308, 308, 341, 343, 352, 367, 475, 487, 583, 606, 621, 624], "ζ = 9/8*": [62, 73, 75, 99, 106, 115, 126, 127, 130, 200, 231, 232, 306, 309, 343, 344, 351, 368, 474, 485, 588, 600, 620, 626], "ζ = 3/2": [56, 73, 82, 92, 96, 127, 129, 130, 130, 189, 230, 234, 302, 319, 328, 343, 359, 368, 466, 515, 572, 610, 614, 621]}, "(ζ, ζ, 0)": {"ζ = 0": [-35, 0, 0, 0, 102, 127, 133, 133, 151, 238, 239, 240, 312, 328, 330, 330, 348, 353, 485, 485, 580, 593, 627, 650], "ζ = 1/6*": [29, 36, 54, 66, 95, 123, 127, 129, 145, 226, 237, 240, 308, 329, 330, 331, 351, 357, 477, 489, 578, 600, 625, 643], "ζ = 1/4": [40, 50, 82, 91, 92, 113, 123, 128, 139, 213, 235, 238, 305, 326, 330, 334, 354, 360, 472, 496, 577, 605, 624, 635], "ζ = 1/3*": [49, 61, 84, 99, 106, 111, 118, 128, 135, 201, 233, 237, 303, 323, 329, 338, 357, 364, 468, 504, 574, 610, 621, 625], "ζ = 1/2": [56, 73, 82, 92, 96, 127, 129, 130, 130, 189, 230, 234, 302, 319, 328, 343, 359, 368, 466, 515, 572, 610, 614, 621]}, "(0, 0, ζ)": {"ζ = 0": [-35, 0, 0, 0, 102, 102, 133, 133, 184, 238, 239, 239, 312, 312, 328, 330, 330, 399, 485, 485, 580, 580, 627, 654], "ζ = 3/8*": [31, 32, 32, 83, 104, 104, 127, 127, 158, 233, 240, 240, 311, 311, 327, 334, 334, 396, 475, 475, 590, 590, 624, 651], "ζ = 3/4*": [57, 57, 83, 96, 108, 108, 123, 123, 127, 217, 236, 236, 308, 308, 333, 343, 343, 381, 469, 469, 598, 598, 620, 640], "ζ = 9/8*": [63, 79, 79, 105, 105, 125, 125, 125, 127, 193, 229, 229, 307, 307, 343, 349, 349, 369, 486, 486, 589, 589, 620, 621], "ζ = 3/2": [92, 92, 97, 103, 103, 108, 121, 121, 160, 164, 229, 229, 306, 306, 333, 349, 349, 380, 503, 503, 577, 577, 612, 621]}}, "density_of_states": {"bin_width_cm-1": 40, "percent_of_modes": [1, 8, 16, 12, 2, 10, 1, 7, 14, 4, 0, 4, 5, 0, 7, 9, 1], "percent_imaginary": "<0.1"}, "mean_frequency_cm-1": null, "zero_point_energy_meV_per_atom": null, "vibrational_entropy_J_per_K_mol_atoms": null, "isochoric_heat_capacity_J_per_K_mol_atoms": null}, "structure": {"cell": {"a": 7.341, "c": 7.107}, "sites": [["Ba", "3a", 0, 0, 0], ["Ge", "3b", 0, 0, 0.5], ["F", "18h", 0.1137, 0.8863, 0.6515]], "relaxed_in": "r²SCAN", "starting_structure": "a measured one from the Crystallography Open Database"}, "ground_state": {"method": "r²SCAN", "program": "our DFT code", "energy_above_hull_meV_per_atom": 0, "magnetic_order": "none"}, "notes_on_the_results": {"notes": ["There are imaginary modes at 1 of the 8 wavevectors that were calculated. The lowest calculated mode is 35i cm⁻¹ at Γ. It has 100% of its kinetic energy on F, and moves the atoms mostly perpendicular to c. F moves furthest. So the crystal would distort at 0 K, unless zero-point motion prevents it. Heat can make such a structure stable, which harmonic phonons can't show.", "The sums over the modes don't count as values, since they need every mode to be real. With every imaginary mode taken as a real one of the same size, the sums over the zone give a mean frequency of 291 cm⁻¹, a zero-point energy of 54.2 meV per atom, and at 298 K an entropy of 25.3 and a heat capacity of 20.5 J/(K·mol of atoms). The lowest gap in the spectrum runs from 243 to 302 cm⁻¹."]}, "run_times": {"this_property": ["Our DFT code, r²SCAN single point, 28 runs: from 9 s (8 atoms, 128 k-points) to 23 s (16 atoms, 64 k-points) on 4 vCPUs (AMD EPYC), summing to 7.8 min.", "Our DFT code, r²SCAN single point, 27 runs (32 atoms, 32 k-points): 11 to 21 s each on 16 vCPUs (AMD EPYC), summing to 6.6 min.", "Our DFT code, r²SCAN DFPT permittivity and Born charges with their ground state (8 atoms, 100 k-points, further k-points of its own for the field's response): 12 s on 4 vCPUs (AMD EPYC).", "phonopy, phonon spectrum and thermal properties from given force constants (8 atoms): 3 s on 4 vCPUs (Intel Xeon).", "phonopy, phonon density of states from given force constants (8 atoms): 3 s on 4 vCPUs (Intel Xeon).", "phonopy, phonon dispersion from given force constants (8 atoms): 2 s on 4 vCPUs (Intel Xeon).", "Together these used 2.3 vCPU-hours."]}}